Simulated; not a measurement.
{"material": "amorphous SiO₂/largely crystalline HfO₂ with an oxide layer of Cs", "family": "dipole layers between amorphous silica and largely crystalline hafnia", "design": {"dopant": "Cs", "codopant": null, "share": 50}, "added_cations_1e14_per_cm2": {"Cs": 7.26}, "method": "Learned potentials made this structure. NEP89 quenched the two films, and PET-MAD relaxed them, and then, with every mass set to 25 u, melted the middle of the stack at 5000 K, held it at 3200 K for 4.5 ps, cooled it to 1400 K in 9 ps and then to 100 K, and relaxed it. r²SCAN at 500 eV (PAW, Γ point, dipole correction) then relaxed it for up to 12 steps, towards 0.12 eV/Å. Atoms tagged 0 stayed where the potentials put them, and those tagged 2 moved as one body. The undoped stacks' and crystalline oxides' values were calculated beforehand in the DFT code, with the same PAW files. A threshold shift is the vacuum step of a blank, which is the same stack with a layer of HfO₂, less this stack's.", "check_against_measurements": "This method missed its check: for six elements, differences between mean shifts were 0.32 V off, where 0.25 was allowed and predicting no change gives 0.44. That supports a large change's direction, and not its size. The other quantities are unchecked. No measured shift was compared for Cs.", "limits": "There is no silicon channel, gate metal or fixed charge, and the layer was put at the interface by hand. The potentials have no explicit long-range electrostatics. PET-MAD's energies favour large dipoles more than r²SCAN's do, so it probably exaggerates differences between layers. The slab's free faces can set its gap. The melt's height is fixed by an assumed volume for each oxide, which the added thickness mostly repeats.", "note": "This is one small glass. Its step scatters from glass to glass by 0.6 to 1.2 V, depending on the layer, so only the mean of many is a prediction. A state's shares are as the DFT code divides it among the atoms, and another division would give other shares.", "zero_of_the_shifts": "The blank only adds HfO₂ to HfO₂, which should shift nothing, yet its vacuum step lies 0.26 ± 0.05 V from that of the stack with no layer, for an unknown cause. So the zero of these shifts is unsure by about that much, and those from the blank were mostly more negative than the measured ones.", "threshold_shift_of_all_cells_V": {"mean": -2.41, "standard_error": 0.131, "cells": 118, "mean_from_the_stack_with_no_layer": -2.133}, "r2SCAN": {"vacuum_step_hafnia_less_silica_eV": 1.365, "slab_gap_eV": 2.82, "highest_filled_state_shares": {"O": 0.95, "Si": 0.0, "Hf": 0.05, "Cs": 0.0}, "lowest_empty_state_shares": {"O": 0.67, "Si": 0.3, "Hf": 0.0, "Cs": 0.03}, "threshold_shift_V": -2.333, "largest_force_left_eV_per_angstrom": 0.291, "dopants": {"Cs": {"effective_coordination_number": 4.73, "oxygen_bond_angstrom": 3.042, "share_of_its_oxygens_on_Si": 0.33, "share_of_its_oxygens_on_Hf": 0.67}}, "Si_O_Si_bridges": 47, "oxygens_on_one_Si": 2, "O_O_bonds": 0}, "structure_from_the_learned_potentials": {"cell_angstrom": [10.5, 10.5, 31.0], "elements": "O O O Si O O Si O O Si Si Si O O Si Si O Si O Si O Si Si Si O O Si O Si O O O Si Si O O Si O O Si O O Si O O O O O O O O O O Si O Si Si O O Si O O O O O O O O Si O O O O Hf Hf O O O O O O O O Hf Hf O O Hf O O O Hf O O O O Hf Hf O O O O Hf O Hf O O O Hf O Hf Hf O O O O O Hf Hf Hf O O O Hf Hf O O Hf O Hf O O O Hf O Hf O O O O Hf O Hf O Cs O Cs O Cs O Cs Cs Cs O Cs Cs", "tags": "011011110011110001000010000011011101011110111101000011001110011110001010212112212221211212111111112222111222212212111221122122111222221121122211111111111111", "positions_angstrom": [[9.99, 1.163, 5.596], [6.223, 1.86, 10.763], [4.94, 9.439, 13.467], [6.334, 0.602, 7.385], [10.353, 8.3, 9.525], [8.251, 5.745, 12.458], [8.258, 4.162, 12.062], [0.624, 9.632, 11.682], [8.33, 4.993, 8.088], [7.31, 4.896, 9.352], [0.069, 1.409, 9.411], [4.173, 8.887, 9.856], [6.643, 9.901, 11.409], [10.398, 2.565, 10.495], [10.016, 8.405, 7.976], [2.273, 7.023, 7.206], [2.165, 5.665, 6.308], [7.789, 7.023, 11.558], [5.89, 4.426, 8.672], [10.462, 2.546, 6.385], [2.137, 4.033, 8.377], [7.879, 7.685, 6.162], [3.24, 4.507, 12.25], [8.198, 4.75, 6.471], [9.816, 9.944, 7.475], [5.176, 10.099, 6.834], [4.969, 8.501, 7.055], [7.59, 0.715, 6.367], [5.737, 2.55, 12.163], [7.259, 6.381, 10.151], [8.616, 7.689, 7.6], [4.632, 3.657, 12.011], [0.513, 3.749, 11.357], [9.866, 9.283, 10.691], [2.608, 6.528, 8.731], [7.944, 3.945, 10.491], [9.007, 10.452, 6.15], [1.891, 3.485, 12.156], [3.233, 5.207, 10.757], [6.19, 0.358, 10.163], [2.973, 0.213, 12.122], [3.49, 7.952, 6.611], [5.696, 8.811, 12.2], [8.828, 8.291, 11.478], [9.49, 0.239, 10.009], [5.153, 1.437, 13.182], [8.546, 9.016, 5.399], [9.795, 3.839, 12.482], [6.987, 0.029, 8.75], [0.841, 7.789, 7.255], [8.214, 6.169, 5.628], [1.482, 3.083, 6.024], [4.666, 8.131, 11.187], [3.956, 0.308, 13.473], [6.249, 7.796, 6.318], [5.566, 3.624, 7.273], [2.176, 5.198, 9.55], [6.691, 7.621, 12.617], [1.533, 0.779, 9.778], [2.477, 4.132, 6.792], [10.492, 2.224, 7.967], [7.111, 3.266, 12.813], [4.648, 10.46, 9.872], [2.582, 9.002, 10.02], [3.228, 5.313, 13.587], [5.664, 2.043, 7.586], [4.088, 3.887, 6.645], [4.992, 8.235, 8.644], [1.988, 10.219, 10.934], [6.736, 4.058, 6.224], [0.727, 5.038, 10.359], [9.41, 3.754, 6.041], [3.58, 0.406, 23.588], [1.168, 9.36, 20.083], [2.168, 5.663, 24.072], [2.267, 5.633, 21.954], [2.758, 10.492, 19.533], [8.788, 2.164, 25.552], [8.79, 9.16, 25.553], [10.086, 5.902, 21.401], [1.053, 0.414, 23.787], [6.304, 3.915, 23.788], [0.731, 9.164, 25.599], [8.372, 5.58, 17.828], [10.084, 0.413, 25.179], [7.538, 5.731, 21.971], [5.391, 0.009, 20.961], [2.169, 9.163, 24.073], [4.733, 5.374, 21.206], [8.789, 5.665, 25.555], [2.03, 7.335, 19.942], [8.91, 4.031, 21.409], [7.888, 4.504, 19.729], [10.383, 5.503, 18.283], [8.306, 10.32, 19.714], [9.009, 10.428, 16.511], [8.898, 7.443, 21.564], [9.132, 0.312, 21.459], [8.832, 7.408, 23.595], [3.539, 9.161, 25.546], [8.832, 0.408, 23.596], [0.73, 2.164, 25.6], [3.575, 0.669, 21.216], [0.329, 0.653, 20.627], [6.526, 9.217, 20.121], [6.305, 0.416, 23.787], [3.579, 3.91, 23.589], [1.051, 3.913, 23.784], [4.832, 7.413, 25.174], [0.035, 3.632, 20.479], [7.42, 9.164, 24.08], [2.167, 2.164, 24.072], [7.642, 9.151, 21.973], [5.978, 2.163, 25.601], [8.158, 2.142, 21.782], [10.234, 8.883, 21.509], [8.328, 4.339, 16.419], [4.832, 0.412, 25.173], [10.084, 3.912, 25.178], [6.333, 5.91, 20.144], [2.531, 4.313, 19.579], [1.054, 7.412, 23.786], [6.305, 7.415, 23.789], [3.388, 3.822, 21.322], [4.832, 3.913, 25.173], [5.979, 5.663, 25.601], [8.528, 7.35, 16.883], [8.645, 9.126, 17.832], [5.133, 7.704, 20.336], [7.419, 2.164, 24.079], [3.537, 2.161, 25.543], [3.539, 5.664, 25.544], [0.732, 5.662, 25.599], [10.084, 7.412, 25.178], [2.622, 9.139, 21.86], [3.428, 7.246, 21.404], [3.581, 7.409, 23.588], [4.427, 2.405, 20.465], [0.101, 9.041, 18.467], [8.829, 3.912, 23.596], [7.419, 5.664, 24.081], [5.978, 9.165, 25.6], [0.926, 5.416, 19.94], [7.815, 7.419, 19.836], [0.747, 9.385, 15.05], [6.559, 9.369, 18.145], [6.727, 2.039, 18.649], [2.383, 2.173, 22.024], [0.227, 2.024, 18.134], [6.192, 5.672, 18.196], [0.323, 5.253, 15.077], [7.906, 0.74, 14.273], [3.879, 3.955, 17.309], [3.198, 0.417, 14.827], [3.927, 9.014, 17.296], [6.124, 5.91, 14.974]]}, "structure_after_r2SCAN": {"cell_angstrom": [10.5, 10.5, 31.0], "elements": "O O O Si O O Si O O Si Si Si O O Si Si O Si O Si O Si Si Si O O Si O Si O O O Si Si O O Si O O Si O O Si O O O O O O O O O O Si O Si Si O O Si O O O O O O O O Si O O O O Hf Hf O O O O O O O O Hf Hf O O Hf O O O Hf O O O O Hf Hf O O O O Hf O Hf O O O Hf O Hf Hf O O O O O Hf Hf Hf O O O Hf Hf O O Hf O Hf O O O Hf O Hf O O O O Hf O Hf O Cs O Cs O Cs O Cs Cs Cs O Cs Cs", "tags": "011011110011110001000010000011011101011110111101000011001110011110001010212112212221211212111111112222111222212212111221122122111222221121122211111111111111", "positions_angstrom": [[9.99, 1.163, 5.596], [6.231, 1.848, 10.737], [4.866, 9.393, 13.453], [6.334, 0.602, 7.385], [10.342, 8.306, 9.518], [8.29, 5.703, 12.388], [8.347, 4.114, 12.03], [0.634, 9.619, 11.651], [8.33, 4.993, 8.088], [7.31, 4.896, 9.352], [0.079, 1.402, 9.411], [4.173, 8.883, 9.858], [6.612, 9.862, 11.411], [10.475, 2.574, 10.474], [10.016, 8.405, 7.976], [2.273, 7.023, 7.206], [2.165, 5.665, 6.308], [7.778, 6.995, 11.558], [5.89, 4.426, 8.672], [10.462, 2.546, 6.385], [2.137, 4.033, 8.377], [7.879, 7.685, 6.162], [3.347, 4.496, 12.186], [8.198, 4.75, 6.471], [9.816, 9.944, 7.475], [5.176, 10.099, 6.834], [4.969, 8.501, 7.055], [7.59, 0.715, 6.367], [5.841, 2.506, 12.193], [7.244, 6.374, 10.132], [8.616, 7.689, 7.6], [4.775, 3.68, 12.123], [0.611, 3.741, 11.355], [9.852, 9.277, 10.698], [2.608, 6.528, 8.731], [7.983, 3.929, 10.454], [9.007, 10.452, 6.15], [2.022, 3.427, 12.071], [3.39, 5.106, 10.652], [6.185, 0.336, 10.176], [3.012, 0.213, 12.03], [3.49, 7.952, 6.611], [5.676, 8.766, 12.222], [8.806, 8.28, 11.453], [9.491, 0.247, 10.015], [5.212, 1.374, 13.159], [8.546, 9.016, 5.399], [9.894, 3.843, 12.449], [6.987, 0.029, 8.75], [0.841, 7.789, 7.255], [8.214, 6.169, 5.628], [1.482, 3.083, 6.024], [4.648, 8.112, 11.178], [3.949, 0.307, 13.42], [6.249, 7.796, 6.318], [5.566, 3.624, 7.273], [2.238, 5.184, 9.549], [6.667, 7.563, 12.612], [1.536, 0.743, 9.718], [2.477, 4.132, 6.792], [10.492, 2.224, 7.967], [7.259, 3.153, 12.783], [4.647, 10.452, 9.841], [2.578, 8.98, 9.981], [3.188, 5.407, 13.444], [5.664, 2.043, 7.586], [4.088, 3.887, 6.645], [4.992, 8.235, 8.644], [1.991, 10.204, 10.896], [6.736, 4.058, 6.224], [0.826, 5.057, 10.393], [9.41, 3.754, 6.041], [4.179, -1.502, 23.076], [1.748, 7.52, 19.595], [2.767, 3.755, 23.561], [2.859, 3.741, 21.434], [3.349, 8.662, 19.087], [9.387, 0.256, 25.04], [9.389, 7.252, 25.042], [10.677, 3.972, 20.975], [1.652, -1.495, 23.275], [6.903, 2.006, 23.276], [1.33, 7.256, 25.087], [8.972, 3.736, 17.404], [10.683, -1.496, 24.668], [8.111, 3.825, 21.456], [6.005, -1.931, 20.339], [2.768, 7.255, 23.561], [5.313, 3.502, 20.715], [9.388, 3.756, 25.043], [2.656, 5.47, 19.425], [9.498, 2.122, 20.905], [8.459, 2.598, 19.221], [10.958, 3.735, 17.937], [8.911, 8.44, 19.141], [9.54, 8.588, 15.82], [9.498, 5.523, 21.073], [9.686, -1.589, 20.95], [9.431, 5.499, 23.083], [4.138, 7.253, 25.034], [9.431, -1.5, 23.084], [1.329, 0.256, 25.088], [4.226, -1.242, 20.778], [0.89, -1.23, 20.148], [7.162, 7.28, 19.535], [6.904, -1.493, 23.275], [4.178, 2.002, 23.078], [1.65, 2.005, 23.273], [5.431, 5.505, 24.662], [0.626, 1.728, 19.977], [8.019, 7.256, 23.568], [2.766, 0.256, 23.56], [8.236, 7.245, 21.427], [6.577, 0.255, 25.089], [8.743, 0.23, 21.249], [10.821, 6.963, 20.947], [9.01, 2.509, 15.986], [5.43, -1.496, 24.661], [10.683, 2.004, 24.667], [6.918, 4.011, 19.669], [3.141, 2.399, 19.083], [1.652, 5.504, 23.274], [6.904, 5.506, 23.277], [4.009, 1.904, 20.838], [5.431, 2.005, 24.662], [6.578, 3.755, 25.09], [9.245, 5.531, 16.472], [9.335, 7.38, 17.26], [5.718, 5.808, 19.794], [8.018, 0.256, 23.567], [4.136, 0.253, 25.031], [4.138, 3.756, 25.032], [1.331, 3.754, 25.087], [10.683, 5.504, 24.667], [3.234, 7.253, 21.352], [4.04, 5.354, 20.909], [4.18, 5.501, 23.076], [5.13, 0.51, 20.087], [0.804, 7.331, 17.864], [9.428, 2.003, 23.084], [8.018, 3.756, 23.569], [6.577, 7.257, 25.089], [1.551, 3.518, 19.547], [8.419, 5.483, 19.339], [1.528, 8.004, 14.535], [7.188, 7.413, 17.546], [7.24, 0.14, 18.22], [2.984, 0.263, 21.499], [1.247, 0.212, 17.692], [6.816, 3.872, 17.689], [1.1, 3.826, 15.092], [8.57, 0.265, 14.331], [4.57, 2.298, 16.708], [3.121, 0.534, 14.713], [4.276, 6.819, 17.174], [6.764, 5.442, 15.065]]}, "run_times": ["melt and quench of 2 cells with the learned potential PET-MAD, 64 runs (156 atoms): 2,062 to 5,764 s each on 4 vCPUs (AMD EPYC, Intel Xeon).", "r²SCAN relaxation, 125 runs (156 atoms): 145 to 1,074 s each on 16 vCPUs (AMD EPYC, Intel Xeon).", "HSE06 single point, 4 runs (156 atoms): 440 to 993 s each on 16 vCPUs (AMD EPYC, Intel Xeon)."]}